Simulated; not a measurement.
{"formula": "GdSiBO5", "space_group": "P3_1", "property": "relaxed structure and formation energy", "method": {"name": "r²SCAN", "program": "dft", "known_error": "On oxides and halides in our tests, it missed measured formation enthalpies by 0.07 eV per atom and volumes by 1% on average. Its competing phases and elements may have used any of our builds. Put on one zero, their energies agreed within 0.13 meV per atom in nine of ten, but about one magnetic run in fifty ended in another state."}, "notes": ["A learned potential took the relaxation's first steps, and DFT finished it. No distortion of lower symmetry was looked for, except any that an order of spins or orbitals brings, so the crystal may be unstable against one.", "The hull is built from a list of measured and predicted phases of these elements, in the same method. Most of those were relaxed by a learned potential and then loosely by DFT, which in a few left the potential's cell as it was.", "A label such as O1 counts that element's sites, in the structure's order.", "The gap in r²SCAN is typically 20 to 30% too narrow, by our tests.", "r²SCAN can choose the wrong magnetic order, or give one to a crystal that really has none."], "caution": "Some of these results are doubtful; see the notes after them.", "structure": {"cell": {"a": 6.729, "c": 6.564}, "sites": [["Gd", "3a", 0.0008, 0.4196, 0], ["Si", "3a", 0.0014, 0.4234, 0.4976], ["B", "3a", 0.1177, 0.1003, 0.3653], ["O", "3a", 0.0725, 0.015, 0.5708], ["O", "3a", 0.141, 0.3348, 0.3488], ["O", "3a", 0.1493, 0.6102, 0.668], ["O", "3a", 0.3561, 0.1588, 0.3082], ["O", "3a", 0.5214, 0.3842, 0.6645]], "relaxed_in": "r²SCAN", "before_relaxation": {"source": "a calculated one from the Open Quantum Materials Database", "space_group": "P3_1", "cell": {"a": 6.691, "c": 6.541}, "sites": [["Gd", "3a", 0.0014, 0.4204, 0], ["Si", "3a", 0.0014, 0.426, 0.4964], ["B", "3a", 0.1183, 0.1009, 0.3629], ["O", "3a", 0.0743, 0.0145, 0.5695], ["O", "3a", 0.1416, 0.3369, 0.3446], ["O", "3a", 0.1504, 0.6106, 0.6711], ["O", "3a", 0.359, 0.1626, 0.3056], ["O", "3a", 0.5171, 0.3805, 0.6609]]}}, "values": {"formation_energy_eV_per_atom": -3.201, "energy_above_hull_meV_per_atom": 1, "cohesive_energy_eV_per_atom": 6.84, "band_gap_eV": 4.31, "gap_is_direct": false, "least_direct_gap_eV": 4.34, "density_g_per_cm3": 5.34, "volume_Å3_per_atom": 10.72, "magnetic_order": "ferromagnetic", "kind_of_order_is_decided_in_this_method": false, "net_moment_μB_per_formula_unit": 7.0, "dimensions_of_bonding": 3, "is_polar": true, "nearest_neighbours_Å": {"B–O": 1.44, "Si–O": 1.6, "Gd–O": 2.32}, "neighbours": {"Gd": "9 O at 2.32 to 2.71 Å [1 more O at 3.50 Å]", "Si": "4 O (2 at 1.60, 1 at 1.65 and 1 at 1.66 Å) [SiO₄ tetrahedron, angles 101 to 120°]", "B": "4 O (2 at 1.44, 1 at 1.50 and 1 at 1.51 Å)", "O1": "2 B at 1.44 Å (124° apart) and 1 Gd at 2.47 Å", "O2 and O4": "1 B at 1.50 to 1.51 Å, 1 Si at 1.65 to 1.66 Å (B–O–Si 123 to 125°) and 2 Gd at 2.47 to 2.71 Å", "O3 and O5": "1 Si at 1.60 Å and 2 Gd at 2.32 to 2.47 Å"}, "shortest_distances_of_other_pairs_Å": {"Gd–Si": 3.27}, "lowest_mixture_of_other_formulas": [{"formula": "GdBO3", "space_group": "C2/c", "share_of_atoms": 0.625, "formation_energy_eV_per_atom": -3.31, "structure_is_from": "the Materials Project"}, {"formula": "SiO2", "space_group": "P3_221", "share_of_atoms": 0.375, "formation_energy_eV_per_atom": -3.021, "structure_is_from": "the Materials Project"}], "energy_above_that_mixture_meV_per_atom": 1}, "notes_on_the_results": {"notes": ["The lowest orders that were compared lie within 1 meV per magnetic atom of each other, so in this method the crystal would order only below about 10 K, if at all, unless other pairs of spins couple more strongly.", "Through its 9 O, Gd shares edges with 4 Gd, 2 Si and 2 B, and corners with 4 Si and 2 B. Through its 4 O, Si shares edges with 2 Gd, and corners with 4 Gd and 2 B. Through its 4 O, B shares edges with 2 Gd, and corners with 2 Gd, 2 Si and 2 B (B–O–B 124°).", "The formation energy is relative to ferromagnetic hcp Gd, diamond Si, α-rhombohedral B and O₂ molecules.", "Learned potentials relaxed some other structures of this formula and put them higher, and DFT didn't calculate them, so one may still be lower. The nearest is in space group P3_121, and is estimated to lie about 15 meV per atom higher.", "The relaxed crystal is itself among the listed phases, one built by analogy with a form of NdSiBO₅.", "The magnetic order is undecided, since the lowest states are too close to rank with confidence.", "The band gap runs from the top of the valence bands at a point near k = (0.67, −0.33, 0.01) in the majority spin to the bottom of the conduction bands at A in the other. The least direct gap within one spin lies at a point near k = (0.67, −0.33, 0.01). Here k is in the reciprocal axes of the conventional cell."]}, "run_times": {"relaxation_and_ground_state": ["The learned potential PET-OMat, first guess at the structure, which DFT may not use (24 atoms): 10 s on 4 vCPUs (AMD EPYC).", "r²SCAN single point, 14 runs (spin-polarised): from 7 s (48 atoms, 32 k-points, light settings) to 1.9 min (48 atoms, 90 k-points) on 16 vCPUs, summing to 6.2 min.", "r²SCAN relaxation (24 atoms, 4×4×4 k-mesh, spin-polarised, 5 steps): 19 s on 16 vCPUs (Intel Xeon).", "r²SCAN single point with band energies, 2 runs (24 atoms, 180 k-points, spin-polarised): 19 s (bands at 49 k-points) and 60 s (bands at 39 k-points) on 16 vCPUs.", "Together these used 2.1 vCPU-hours."]}}